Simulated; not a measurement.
{"formula": "Ag2HfF6", "space_group": "P-62m", "property": "Seebeck coefficient against doping and temperature", "of": {"carriers": "holes"}, "method": {"name": "Boltzmann equation at a constant relaxation time, on HSE06's bands with spin–orbit coupling, as our own script fitted them to its levels and r²SCAN's", "program": "The DFT code and BoltzTraP2 26.3.1", "known_error": "In our only tests with gaps over 1 eV in r²SCAN, on three oxides and TiCoSb, whose gaps reach 2.2 eV, it fell short of all 14 measured coefficients, typically by a third."}, "notes": ["BoltzTraP2 interpolated the bands from 55 k-points that symmetry leaves distinct, and misses further points near the edges by about 1 meV.", "Each mass is that of one parabolic band with as many holes and the same conductivity or Seebeck coefficient.", "The values without an axis are for grains of all orientations side by side.", "While one sign of carrier conducts, the coefficient depends on how the relaxation time changes with energy, and not on its length. The second set of values has scattering in proportion to the density of states, which in doped crystals missed measurements by more, nearly always falling short, and sometimes had the wrong sign.", "Doping only moves the Fermi level in the static crystal's bands, which is crude at 10²¹ per cm³. Phonon drag and polarons are left out, and whether the crystal can be so doped or so heated isn't calculated.", "The remaining notes are on the crystal's structure and ground state.", "r²SCAN puts Cu's and Ag's filled d levels too high, so such a compound's gap is typically 1 to 2 eV too narrow, and can close.", "With spin–orbit coupling a gap in r²SCAN is usually too narrow, so it needn't be nearer the real one than the gap without."], "caution": "Some of these results are doubtful; see the notes after them.", "values": {"net_doping_per_cm3": [1e+18, 1e+19, 1e+20, 1e+21], "seebeck_coefficient_microvolt_per_K": {"300 K": [756, 557, 360, 174], "600 K": [866, 668, 470, 276], "900 K": [926, 727, 529, 333]}, "seebeck_coefficient_with_scattering_by_density_of_states_microvolt_per_K": {"300 K": [682, 484, 288, 106], "600 K": [794, 596, 398, 203], "900 K": [860, 661, 463, 267]}, "seebeck_coefficient_by_axis_microvolt_per_K": {"a": {"300 K": [751, 553, 356, 167], "600 K": [844, 646, 448, 252], "900 K": [892, 694, 496, 298]}, "c": {"300 K": [918, 722, 530, 375], "600 K": [1033, 835, 636, 437], "900 K": [1039, 841, 642, 443]}}, "conductivity_over_relaxation_time_1e18_per_ohm_m_s": {"300 K": [0.0037, 0.037, 0.36, 3.1], "600 K": [0.0017, 0.017, 0.16, 1.5], "900 K": [0.0011, 0.011, 0.11, 1.0]}, "conductivity_over_relaxation_time_by_axis_1e18_per_ohm_m_s": {"a": {"300 K": [0.0054, 0.054, 0.53, 4.5], "600 K": [0.0022, 0.022, 0.22, 2.0], "900 K": [0.0013, 0.013, 0.12, 1.2]}, "c": {"300 K": [0.00029, 0.0029, 0.029, 0.3], "600 K": [0.00058, 0.0058, 0.058, 0.6], "900 K": [0.00074, 0.0074, 0.074, 0.75]}}, "fermi_level_below_the_valence_band_top_eV": {"300 K": [-0.17, -0.11, -0.05, 0.02], "600 K": [-0.42, -0.3, -0.18, -0.06], "900 K": [-0.69, -0.51, -0.33, -0.15]}, "conductivity_mass_in_electron_masses": {"300 K": [7.6, 7.6, 7.7, 9.2], "600 K": [17, 17, 17, 18], "900 K": [26, 26, 26, 27]}, "seebeck_mass_in_electron_masses": {"300 K": [7.6, 7.6, 7.6, 7.6], "600 K": [9.0, 9.0, 9.0, 9.0], "900 K": [9.4, 9.5, 9.5, 9.5]}, "highest_power_factor_over_relaxation_time_1e10_W_per_m_K2_s": {"300 K": 9.3, "600 K": 12, "900 K": 12}, "doping_at_that_power_factor_per_cm3": {"300 K": 9e+20, "600 K": 1e+21, "900 K": 1e+21}, "seebeck_coefficient_at_that_power_factor_microvolt_per_K": {"300 K": 179, "600 K": 276, "900 K": 333}, "gap_of_these_bands_eV": 4.34}, "structure": {"cell": {"a": 6.143, "c": 3.411}, "sites": [["Ag", "2c", "1/3", "2/3", 0], ["Hf", "1b", 0, 0, 0.5], ["F", "3f", 0.2279, 0, 0], ["F", "3g", 0.664, 0, 0.5]], "relaxed_in": "r²SCAN", "starting_structure": "a calculated one, made by putting other elements into a structure from the Materials Project or the Crystallography Open Database and relaxing it with the learned potential PET-OMat"}, "ground_state": {"method": "r²SCAN", "program": "dft", "energy_above_hull_meV_per_atom": 15, "magnetic_order": "none"}, "notes_on_the_results": {"notes": ["The holes are so heavy that they may hop rather than move in bands, which the calculation assumes.", "The bands are r²SCAN's, corrected by a fit to HSE06's own levels at 39 k-points. Near the edges the fit misses a point that is left out of it by about 2 meV, on average.", "The bands have a gap of 4.34 eV, against a gap of 2.81 eV in r²SCAN with spin–orbit coupling.", "Within 0.3 eV of their top, the valence bands have maxima at A (one valley), at A (one valley, 0.10 eV lower), at a point near k = (0.33, 0.33, 0.22) (4 valleys, in one spin–orbit branch, 0.10 eV lower), at Γ (one valley, 0.12 eV lower) and further off at other points. Here k is in the reciprocal axes of the conventional cell. Valleys with a barrier of under 15 meV between them count as one. Where the coupling parts the spins, a valley that is named for a point may lie beside it.", "The highest power factor is sought among the dopings of 10¹⁷ to 10²¹ per cm³ that give the coefficient the carriers' own sign, and leave the Fermi level within 0.5 eV of the gap. At 600 and 900 K it is still rising at one of those limits.", "The remaining notes are on the crystal's structure and ground state.", "The crystal lies 15 meV per atom above another structure of this formula, one built by analogy with a form of K₂HfF₆, in space group C2/c."]}, "run_times": {"this_property": ["r²SCAN+SOC single point with band energies, 2 runs (9 atoms, 112 k-points): 8 s (bands at 45 k-points) and 17 s (bands at 42 k-points) on 16 vCPUs.", "r²SCAN+SOC single point with band energies (9 atoms, 112 k-points, bands at 9 k-points): 20 s on 4 vCPUs (Intel Xeon).", "Gaussian-process model of a hybrid's correction to the bands, 3 runs: 1 to 2 s each on 4 vCPUs (AMD EPYC), summing to 4 s.", "HSE06+SOC single point with band energies, 2 runs (9 atoms, 45 k-points, light settings): 88 s (bands at 12 k-points) and 2.6 min (bands at 18 k-points) on 16 vCPUs.", "BoltzTraP2, band interpolation and Boltzmann transport (9 atoms, 22 bands, 55 irreducible k-points): 14 s on 4 vCPUs (AMD EPYC).", "BoltzTraP2, band interpolation and search for valleys (9 atoms, 22 bands, 55 irreducible k-points): 4 s on 4 vCPUs (AMD EPYC).", "Together these used 75 vCPU-minutes."]}}